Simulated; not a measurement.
{"formula": "Sr2Ag3GaAl4", "space_group": "P-4m2", "property": "optical response and colour of a metal", "method": {"name": "r²SCAN", "program": "dft", "known_error": "In our tests on 21 metals, its reflectance near 633 nm missed the measured one by 4 percentage points in the median, but by 19 to 28 in copper, TiN and AuAl₂, and in an earlier test by 38 in VN."}, "notes": ["The spectrum is that of independent particles, without local fields or spin–orbit coupling. The free electrons' damping isn't calculated, but taken as 0.1 eV. The transitions between bands are smeared by 0.1 eV, and their lifetimes, which would smooth peaks and dips, are left out.", "A reflectance is a flat surface's at normal incidence, and the colour is that of its mirror reflection in daylight. They and ε are means over polarisations. The film is free-standing and has that mean ε, and the sunlight is AM1.5G. The sphere is far smaller than the wavelength, and a value for a range is a mean over photon energy. The dip is the lowest clear local minimum from 390 to 750 nm, and its place is only rough.", "r²SCAN puts the filled d bands of Ag too high, so any transitions from them begin too low, in a true metal by some tenths of an eV.", "The lowest plasmon is taken as the first energy at which ε₁ rises through zero with an ε₂ under 2, or under 5 if that zero is sharp. The strongest peak of energy loss can lie far higher. Over 8 eV ε₁ often grazes zero, so the plasmon can be many eV wide, and another zero could have counted. Its energy hasn't been tested against measurement."], "structure": {"cell": {"a": 4.425, "c": 11.111}, "sites": [["Sr", "2g", 0, 0.5, 0.248], ["Ag", "1a", 0, 0, 0], ["Ag", "2g", 0, 0.5, 0.6321], ["Ga", "1b", 0.5, 0.5, 0], ["Al", "1c", 0.5, 0.5, 0.5], ["Al", "1d", 0, 0, 0.5], ["Al", "2g", 0, 0.5, 0.8688]], "relaxed_in": "r²SCAN", "starting_structure": "a calculated one from the Alexandria database"}, "values": {"unscreened_plasma_energy_of_free_electrons_eV": 5.17, "least_unscreened_plasma_energy_over_polarisations_eV": 3.99, "polarisation_of_plasmon_and_onset": "across c", "lowest_plasmon_eV": 12.02, "interband_onset_eV": null, "reflectance_percent": {"450 nm": 50, "550 nm": 68, "633 nm": 69, "650 nm": 67}, "permittivity_at_633_nm": {"ε1": -12, "ε2": 22}, "dip_in_reflectance": {"wavelength_nm": 420, "reflectance_percent": 47}, "interband_ε2": {"0.5 eV": 99, "0.75 eV": 43, "1 eV": 22, "1.25 eV": 17, "1.5 eV": 17, "2 eV": 20, "3 eV": 9.4, "5 eV": 4.2}, "plasmonic_quality_−ε1/ε2_at_633_nm": 0.54, "colour_CIELAB": {"L*": 85, "a*": -2, "b*": 15, "C*": 15}, "sunlight_absorbed_by_an_opaque_piece_percent": 33, "daylight_through_a_10_nm_film_percent": 30, "width_of_hyperbolic_range_eV": 0.0, "absorption_of_a_small_sphere_in_water_um2_per_um3": {"400 to 700 nm": 23, "700 to 1350 nm": 5.6}, "mean_interband_ε2_from_800_to_2500_nm": 32}, "ground_state": {"method": "r²SCAN", "program": "dft", "energy_above_hull_meV_per_atom": 52, "magnetic_order": "none"}, "notes_on_the_results": {"notes": ["The free electrons' plasma energy is 5.17 eV (5.7 across c and 4.0 along c). The plasmon is given for light polarised across c, where the crystal conducts best. That polarisation's ε₁ first rises through zero at 1.73 eV, but with an ε₂ of 23 that is too damped to count as a plasmon. The lowest zero that is sharp, or has little loss, is the plasmon at 12.02 eV.", "Up to 8 eV, the mean ε₂ of the transitions between bands has local peaks of 24 at 1.9 eV and 10 at 3.2 eV. For light polarised across c, the ε₂ of the transitions between bands is already over 1 at 0.3 eV, the lowest energy that is looked at, so no onset is given. A clear window, in which it stays under 1 just above the plasmon, is looked for only where the plasmon lies under 5 eV.", "The absorption of a small sphere of it in water has no strong, clear peak between 0.5 and 5 eV, but rises to 129 μm² per μm³ by 5 eV. The sphere's plasmon needs ε₁ near −3.5 and a small ε₂.", "From 2.58 eV to 3.19 eV, ε₁ is negative for one polarisation and positive for another, and that is the widest of several such stretches. But to count as hyperbolic it has to be larger in size than ε₂ in both, and no such range is 0.05 eV wide. Within that stretch it comes nearest at 2.92 eV, where ε is −4.5 + 8.8i across c and 2.6 + 8.6i along c."]}, "run_times": {"this_property": ["r²SCAN single point with independent-particle optics (10 atoms, 294 k-points, 147-point k-mesh for the optics, 126 bands, k·p interpolation between the k-points): 77 s on 4 vCPUs (AMD EPYC)."]}}